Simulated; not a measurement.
{"formula": "ThFeAsN", "space_group": "P4/nmm", "property": "magnetic ordering temperature, exchange couplings and magnons", "method": {"name": "r²SCAN linear response, with a classical Monte Carlo", "program": "The DFT code and UppASD 6.0.2", "known_error": "On insulators it came within a fifth of the measured ordering temperature for 10 of 16 in our first test, but within a quarter for only 3 of 11 in a second, where it gave 0.5 to 5 times the measured one."}, "notes": ["The spins are turned slightly, with all the electrons free to relax, and the energy is mapped on E = −Σ J e·e over pairs of unit vectors, so a positive J favours parallel spins.", "The response is on a k-mesh of 128 points, with 172 empty bands and a smearing of 0.05 eV.", "The Curie–Weiss temperature is much rougher than an ordering temperature, and can have the wrong sign where couplings compete.", "With the same couplings, quantum spins S would have mean-field and Curie–Weiss temperatures (S + 1)/S times as large as these classical ones.", "For Cr, Mn, Fe and Ni, r²SCAN's couplings are about 1.1 to 1.7 times too strong (judging by Alaei et al., arXiv:2504.15764). Classical spins order too low, which partly hides that in the temperature.", "The values leave out spin–orbit coupling.", "The remaining notes are on the crystal's structure and ground state.", "In square sheets of Fe in tetrahedra, r²SCAN gives moments that are too large, and often a gap. Real crystals with such sheets are mostly metals, with smaller moments or, as in FeSe and LiFeAs, no magnetic order.", "r²SCAN can choose the wrong magnetic order, or give one to a crystal that really has none."], "caution": "Some of these results are doubtful; see the notes after them.", "values": {"neel_temperature_K": null}, "structure": {"origin_choice": 2, "cell": {"a": 4.059, "c": 8.803}, "sites": [["Th", "2c", 0.25, 0.25, 0.3683], ["Fe", "2a", 0.75, 0.25, 0], ["As", "2c", 0.25, 0.25, 0.8445], ["N", "2b", 0.75, 0.25, 0.5]], "relaxed_in": "r²SCAN", "starting_structure": "a calculated one from the Open Quantum Materials Database"}, "ground_state": {"method": "r²SCAN", "program": "dft", "energy_above_hull_meV_per_atom": 0, "magnetic_order": "antiferromagnetic"}, "notes_on_the_results": {"notes": ["None of the figures below is given as a value, since r²SCAN gives its sheets of Fe a gap and moments that are probably false, and with those it orders FeTe at ten times its measured temperature.", "In this calculation it is an insulator. That is judged on a k-mesh, between whose points so narrow a gap may close. Its spins are Fe 3.09 μB, with what they induce around them.", "The chief couplings in meV, each with the first atom's number of such neighbours and how their spins lie: Fe–Fe −94.1 (2 at 2.87 Å, opposed), +22.6 (2 at 2.87 Å, parallel), −34.8 (4 at 4.06 Å, opposed), −3.2 (4 at 6.42 Å, opposed), +2.8 (4 at 6.42 Å, parallel), +0.03 (8 at 9.69 Å, parallel).", "All of one atom's couplings add up to: Fe +401 meV. In such a sum each counts as positive where it favours this order. The model fades them out between 7 and 14 Å, and each sum is of the faded ones, though the chief couplings are given whole. Pairs that the crystal's symmetry relates have different couplings in this order, which no Heisenberg model on a rigid lattice would give. One cause may be that the order strains the cell, so that the pairs' lengths differ from those listed by up to 0.03 Å. The couplings are therefore averaged for all but the magnons, and then add up to: Fe +142 meV. In the model, parallel spins lie 211 meV per spin above this order, with the structure held.", "In the model this order is stable against every small turn, so no spiral, canting or other order lies lower.", "In a classical Monte Carlo (UppASD) it orders at 223 K, against 548 K in mean field. In one direction its order has next to no stiffness, since its layers or chains are hardly coupled or since couplings cancel, and a lone layer or chain of such spins never quite orders. So the Monte Carlo's figure is only an estimate: the temperature at which the order spreads across the finite sample that was simulated, or across one of its layers. Whether and where the real crystal orders would depend on its anisotropy and on quantum fluctuations, which are left out. Couplings that oppose this order cancel 34% of those that favour it. The Monte Carlo's figure is sensitive to errors in that share. The Curie–Weiss temperature is −1080 K.", "Magnons, by UppASD's linear spin-wave theory without anisotropy: their band is 294 meV wide, and long waves travel at 100 km/s in the fastest direction and 8.0 in the slowest. The highest magnons lie above this calculation's gap of about 0.29 eV, though the theory assumes that they lie far below the electrons' own excitations. So their bandwidth may be far too high.", "The remaining notes are on the crystal's structure and ground state.", "In its magnetic order, a distortion strains the crystal by up to 0.8%, which is averaged out in the structure that is given."]}, "run_times": {"this_property": ["r²SCAN single point (16 atoms, 64 k-points, spin-polarised, light settings): 20 s on 4 vCPUs (AMD EPYC).", "r²SCAN single point with exchange couplings (16 atoms, 128 k-points, spin-polarised): 7.9 min on 16 vCPUs (AMD EPYC).", "UppASD, classical Heisenberg Monte Carlo temperature scan with the model's ground state and spin waves (4 spins and 316 couplings per cell, supercells of some thousands of spins): 35 s on 16 vCPUs (AMD EPYC).", "Together these used 2.3 vCPU-hours."]}}